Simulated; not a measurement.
{"formula": "V3RuRh4", "space_group": "Amm2", "property": "relaxed structure and formation energy", "method": {"name": "r²SCAN", "program": "dft", "known_error": "On magnetic metals in our tests, it missed measured formation enthalpies by 0.08 eV per atom and volumes by 2% on average. Its competing phases and elements may have used any of our builds. Put on one zero, their energies agreed within 0.13 meV per atom in nine of ten, but about one magnetic run in fifty ended in another state."}, "notes": ["A learned potential took the relaxation's first steps, and DFT finished it. No distortion of lower symmetry was looked for, except any that an order of spins or orbitals brings, so the crystal may be unstable against one.", "The hull is built from a list of measured and predicted phases of these elements, in the same method. Most of those were relaxed by a learned potential and then loosely by DFT, which in a few left the potential's cell as it was.", "In our tests the cohesive energies of 22 transition metals missed by 0.4 eV per atom on average, and a compound carries its elements' errors in proportion.", "The states at the Fermi level are averaged over about 0.1 eV.", "A label such as V1 counts that element's sites, in the structure's order.", "The formation energy is relative to bcc V, hcp Ru and fcc Rh.", "Our list of phases has no other structure of this formula, so none was compared.", "r²SCAN can give a metal moments that are too large, or that the real one lacks, and can choose the wrong order."], "caution": "Some of these results are doubtful; see the notes after them.", "values": {"formation_energy_eV_per_atom": -0.373, "energy_above_hull_meV_per_atom": 32, "cohesive_energy_eV_per_atom": 5.63, "band_gap_eV": 0.0, "states_at_fermi_level_per_eV_per_atom": 0.76, "unenhanced_sommerfeld_coefficient_mJ_per_K2_per_mol_of_atoms": 1.8, "density_g_per_cm3": 10.25, "volume_Å3_per_atom": 13.48, "magnetic_order": "antiferromagnetic", "kind_of_order_is_decided_in_this_method": false, "net_moment_μB_per_formula_unit": 0.0, "dimensions_of_bonding": 3, "is_polar": true, "nearest_neighbours_Å": {"V–Rh": 2.61, "V–Ru": 2.63}, "neighbours": {"V1": "8 Rh (2 at 2.62, 4 at 2.64 and 2 at 2.77 Å), 2 Ru at 2.63 Å and 2 V at 2.70 Å [anticuboctahedron]", "V2": "8 Rh (4 at 2.62, 2 at 2.68 and 2 at 2.70 Å) and 4 V (2 at 2.70 and 2 at 2.73 Å) [anticuboctahedron]", "V3": "8 Rh (4 at 2.61, 2 at 2.67 and 2 at 2.72 Å), 2 Ru at 2.70 Å and 2 V at 2.73 Å [anticuboctahedron]", "Ru": "4 V (2 at 2.63 and 2 at 2.70 Å) and 8 Rh (4 at 2.63, 2 at 2.65 and 2 at 2.74 Å) [anticuboctahedron]", "Rh1": "6 V at 2.61 to 2.77 Å, 2 Ru at 2.63 Å and 4 Rh (1 at 2.69, 1 at 2.70 and 2 at 2.71 Å) [anticuboctahedron]", "Rh2": "6 V at 2.62 to 2.72 Å, 2 Ru at 2.65 and 2.74 Å and 4 Rh (1 at 2.69, 1 at 2.70 and 2 at 2.71 Å) [anticuboctahedron]"}, "lowest_mixture_of_other_formulas": [{"formula": "VRh3", "space_group": "P6_3/mmc", "share_of_atoms": 0.667, "formation_energy_eV_per_atom": -0.424, "structure_is_from": "the Materials Project"}, {"formula": "V5Ru3", "space_group": "Cmmm", "share_of_atoms": 0.333, "formation_energy_eV_per_atom": -0.367, "structure_is_from": "Alexandria"}], "energy_above_that_mixture_meV_per_atom": 32}, "structure": {"cell": {"a": 4.291, "b": 5.391, "c": 9.324}, "sites": [["V", "2a", 0, 0, 0], ["V", "2a", 0, 0, 0.492], ["V", "2b", 0.5, 0, 0.6722], ["Ru", "2b", 0.5, 0, 0.1636], ["Rh", "4d", 0, 0.2503, 0.7409], ["Rh", "4e", 0.5, 0.2494, 0.9192]], "relaxed_in": "r²SCAN", "before_relaxation": {"source": "a calculated one, made by putting other elements into a structure from the Materials Project or the Crystallography Open Database and relaxing it with the learned potential PET-OMat", "space_group": "Amm2", "cell": {"a": 4.319, "b": 5.415, "c": 9.394}, "sites": [["V", "2a", 0, 0, 0], ["V", "2a", 0, 0, 0.4902], ["V", "2b", 0.5, 0, 0.6696], ["Ru", "2b", 0.5, 0, 0.1645], ["Rh", "4d", 0, 0.2488, 0.7396], ["Rh", "4e", 0.5, 0.2499, 0.9197]]}}, "notes_on_the_results": {"notes": ["The VRh₃ in the mixture lies 9 meV per atom below a measured form, which is in space group Pm-3m (COD 1523066).", "The magnetic order is undecided, since the lowest states are too close to rank with confidence."]}, "run_times": {"relaxation_and_ground_state": ["r²SCAN single point, 2 runs (8 atoms, spin-polarised): 41 s (96 k-points) and 75 s (300 k-points, light settings) on 4 vCPUs (AMD EPYC).", "r²SCAN relaxation, 3 runs (spin-polarised): from 22 s (8 atoms, 360 k-points, 5 steps) to 46 s (16 atoms, 180 k-points, 6 steps) on 16 vCPUs (AMD EPYC), summing to 1.8 min.", "r²SCAN single point, 7 runs (8 atoms, light settings): from 14 s (300 k-points) to 33 s (300 k-points, spin-polarised) on 4 vCPUs (AMD EPYC), summing to 2.8 min.", "r²SCAN single point, 18 runs (spin-polarised): from 15 s to 68 s (both of those: 16 atoms, 150 k-points, light settings) on 16 vCPUs, summing to 9.2 min.", "r²SCAN single point with band energies (16 atoms, 432 k-points, bands at 290 k-points, spin-polarised): 2.6 min on 16 vCPUs (AMD EPYC).", "Together these used 3.9 vCPU-hours."]}}